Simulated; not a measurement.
{"formula": "EuB2O4", "space_group": "Pbcn", "property": "Mössbauer parameters", "of": {"nucleus": "151Eu"}, "method": {"name": "r²SCAN", "program": "dft", "known_error": "In our tests its isomer shifts missed 26 measured ones by 1.3 mm/s on average, of a range of 14."}, "notes": ["The parameters are for atoms at rest. Velocities are for the γ ray of 21.54 keV. The coupling is eQVzz, for the ground level's tabulated quadrupole moment Q of +903 mb (Stone, IAEA, INDC(NDS)-0833, 2021).", "The isomer shift is against EuF₃, from the density at the nucleus by a straight line that is fitted to the measured shifts of 26 sites. It spreads the shifts of Eu(II) about half as widely again as they are measured. For Eu(III) it has held only in oxides and a fluoride. Beside Cl and Br, r²SCAN left that ion partly divalent, and its shift 4 mm/s too low. We haven't compared this nucleus's calculated couplings with measured ones.", "Spin–orbit coupling is left out, which can move the gradients at and beside Eu. In our tests it moved some heavy elements' by next to nothing, and Bi's in Bi₂Se₃ by over half.", "The gradients are those of the magnetic state, whose order, uneven filling of the orbitals or slight distortion can give a site a gradient or an asymmetry that the structure's symmetry forbids.", "The line was fitted to shifts from −13.6 to +0.8 mm/s, so one outside that range may be further off.", "The remaining notes are on the crystal's structure and ground state.", "r²SCAN can make the volume of a compound of divalent Eu 5% too small.", "r²SCAN puts europium's filled 4f states too high, so the real gap may be much wider than r²SCAN's.", "r²SCAN can choose the wrong magnetic order, or give one to a crystal that really has none."], "caution": "The crystal's structure or ground state is in some doubt; see the notes after the results.", "values": {"sites": {"Eu": {"isomer_shift_mm_per_s": -14.2, "quadrupole_coupling_mm_per_s": 4.08, "Vzz_1e21_V_per_m2": 3.25, "asymmetry": 0.56, "Vzz_axis": "at 72° to its shortest bond (to O)"}}}, "structure": {"cell": {"a": 12.044, "b": 4.34, "c": 6.533}, "sites": [["Eu", "4c", 0, 0.2373, 0.25], ["B", "8d", 0.1944, 0.3281, 0.6271], ["O", "8d", 0.0911, 0.2329, 0.5949], ["O", "8d", 0.2111, 0.3525, 0.1479]], "relaxed_in": "r²SCAN", "starting_structure": "a measured one from the Crystallography Open Database"}, "ground_state": {"method": "r²SCAN", "program": "dft", "energy_above_hull_meV_per_atom": 11, "magnetic_order": "ferromagnetic", "kind_of_order_is_decided_in_this_method": false}, "notes_on_the_results": {"notes": ["No hyperfine field is given, since in our tests at Eu and Gd its contact part was 3 to 8 times the whole measured field.", "The remaining notes are on the crystal's structure and ground state.", "Going by its formulas, the lowest mixture of competing phases holds more trivalent Eu than the crystal does. r²SCAN binds that ion too weakly, and so puts the crystal too low against that mixture.", "The magnetic order is undecided, since the lowest states are too close to rank with confidence.", "The gap depends on the order: in r²SCAN and on the same k-points, another state, with opposed spins and no net moment, has a gap that is 0.09 eV wider."]}, "run_times": {"this_property": ["r²SCAN single point with electric field gradients (28 atoms, 120 k-points, spin-polarised): 31 s on 16 vCPUs (AMD EPYC)."]}}